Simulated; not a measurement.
{"formula": "CaIr2ZnSi", "space_group": "P4/nmm", "property": "relaxed structure and formation energy", "method": {"name": "r²SCAN", "program": "our DFT code", "known_error": "On alloys and other crystals with few anions or none in our tests, it missed measured formation enthalpies by 0.05 eV per atom and volumes by 1.5% on average. Its competing phases and elements may have used any of our builds. Put on one zero, their energies agreed within 0.13 meV per atom in nine of ten, but about one magnetic run in fifty ended in another state."}, "notes": ["A learned potential took the relaxation's first steps, and DFT finished it. No distortion of lower symmetry was looked for, except any that an order of spins or orbitals brings, so the crystal may be unstable against one.", "The values with spin–orbit coupling rest on a further run, with no atom moved. All the others leave it out. In our tests on six compounds, our DFT code and VASP differed by 0.01 eV per atom on average in the coupling's effect on the formation energy.", "The hull is built from a list of measured and predicted phases of these elements, in the same method. Most of those were relaxed by a learned potential and then loosely by DFT, which in a few left the potential's cell as it was.", "In our tests the cohesive energies of 22 transition metals missed by 0.4 eV per atom on average, and a compound carries its elements' errors in proportion.", "The states at the Fermi level are averaged over about 0.1 eV.", "A label such as Ir1 counts that element's sites, in the structure's order.", "The formation energy is relative to fcc Ca, fcc Ir, hcp Zn and diamond Si.", "Our list of phases has no other structure of this formula, so none was compared."], "structure": {"origin_choice": 2, "cell": {"a": 4.101, "c": 10.149}, "sites": [["Ca", "2c", 0.25, 0.25, 0.2533], ["Ir", "2a", 0.75, 0.25, 0], ["Ir", "2c", 0.25, 0.25, 0.6498], ["Zn", "2b", 0.75, 0.25, 0.5], ["Si", "2c", 0.25, 0.25, 0.878]], "relaxed_in": "r²SCAN", "before_relaxation": {"source": "a guess, made by putting other elements into another crystal's structure, and relaxing or resizing it with learned potentials", "space_group": "P4/nmm", "origin_choice": 2, "cell": {"a": 4.101, "c": 10.216}, "sites": [["Ca", "2c", 0.25, 0.25, 0.2529], ["Ir", "2a", 0.75, 0.25, 0], ["Ir", "2c", 0.25, 0.25, 0.651], ["Zn", "2b", 0.75, 0.25, 0.5], ["Si", "2c", 0.25, 0.25, 0.8774]]}}, "values": {"formation_energy_eV_per_atom": -0.789, "energy_above_hull_meV_per_atom": 0, "cohesive_energy_eV_per_atom": 5.28, "band_gap_eV": 0.0, "states_at_fermi_level_per_eV_per_atom": 0.23, "unenhanced_sommerfeld_coefficient_mJ_per_K2_per_mol_of_atoms": 0.54, "density_g_per_cm3": 10.08, "volume_Å3_per_atom": 17.07, "magnetic_order": "none", "formation_energy_with_spin_orbit_eV_per_atom": -0.762, "band_gap_with_spin_orbit_eV": 0.0, "states_at_fermi_level_with_spin_orbit_per_eV_per_atom": 0.25, "dimensions_of_bonding": 3, "is_polar": false, "nearest_neighbours_Å": {"Ir–Si": 2.32, "Ir–Zn": 2.55, "Ca–Ir": 3.06}, "neighbours": {"Ca": "8 Ir (4 at 3.06 and 4 at 3.29 Å), 4 Si at 3.19 Å and 4 Zn at 3.24 Å [1 more Si at 3.81 Å]", "Ir1": "4 Si at 2.40 Å, 4 Ir at 2.90 Å and 4 Ca at 3.29 Å", "Ir2": "1 Si at 2.32 Å, 4 Zn at 2.55 Å and 4 Ca at 3.06 Å", "Zn": "4 Ir at 2.55 Å, 4 Zn at 2.90 Å and 4 Ca at 3.24 Å [distorted cuboctahedron]", "Si": "5 Ir (1 at 2.32 and 4 at 2.40 Å) and 4 Ca at 3.19 Å [1 more Ca at 3.81 Å]"}, "shortest_distances_of_other_pairs_Å": {"Si–Si": 3.81}, "lowest_mixture_of_other_formulas": [{"formula": "CaIr2Si2", "space_group": "I4/mmm", "share_of_atoms": 0.5, "formation_energy_eV_per_atom": -1.022, "structure_is_by_analogy": true}, {"formula": "Ca2Ir3Zn", "space_group": "Pmna", "share_of_atoms": 0.218, "formation_energy_eV_per_atom": -0.571, "structure_is_from": "our own calculations"}, {"formula": "CaIr2Zn3", "space_group": "P6/mmm", "share_of_atoms": 0.164, "formation_energy_eV_per_atom": -0.429, "structure_is_by_analogy": true}, {"formula": "Ir4Zn9", "space_group": "I4/mmm", "share_of_atoms": 0.118, "formation_energy_eV_per_atom": -0.305, "structure_is_from": "our own calculations"}], "energy_above_that_mixture_meV_per_atom": -47}, "notes_on_the_results": {"notes": ["The relaxed crystal is itself among the listed phases, one built by analogy with a form of CaIr₂GaSi.", "No lower state came from starting with parallel spins.", "Its electrons could fill whole bands, but these overlap the next by at least 1.40 eV."]}, "run_times": {"relaxation_and_ground_state": ["The learned potential PET-MAD, first guess at the structure, which DFT may not use (10 atoms): 12 s on 4 vCPUs (AMD EPYC).", "Our DFT code, r²SCAN single point, 5 runs (10 atoms): from 8 s (196 k-points, light settings) to 19 s (196 k-points, spin-polarised, light settings) on 4 vCPUs (AMD EPYC), summing to 71 s.", "Our DFT code, r²SCAN relaxation (10 atoms, 256 k-points, 5 steps): 10 s on 16 vCPUs (AMD EPYC).", "Our DFT code, r²SCAN single point with band energies (10 atoms, 256 k-points, bands at 148 k-points): 7 s on 16 vCPUs (AMD EPYC).", "Our DFT code, r²SCAN single point with density of states (10 atoms, 147 k-points, 1,176-point k-mesh for the density of states): 16 s on 4 vCPUs (AMD EPYC).", "Our DFT code, r²SCAN+SOC single point with density of states (10 atoms, 147 k-points, 1,176-point k-mesh for the density of states): 27 s on 16 vCPUs (AMD EPYC).", "Together these used 18 vCPU-minutes."]}}